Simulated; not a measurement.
{"formula": "C12H12HoNaO12", "space_group": "C222_1", "property": "surface energy and band edges", "of": {"face": "(0 0 1)", "termination": "2 H (out of CH2), with O at 0.58 Å, O at 1.08 Å, O at 1.20 Å, C (out of CH2) at 1.32 Å and H at 1.52 Å beneath it as cut"}, "method": {"name": "r²SCAN+rVV10 on a slab, with HSE06 for the band edges that are marked so", "program": "our DFT code", "known_error": "In our tests on ten faces, ionisation energies were on average 0.4 eV off in HSE06 and 0.8 in r²SCAN, and up to 1.1 and 1.7 too low (MgO), and seven faces' affinities 0.3 and 0.4 eV off on average, and up to 0.9 and 1.2; the surface energy is untested."}, "notes": ["The band edges are the crystal's own, and leave out the face's states in the gap.", "Layers, chains or molecules can stay where the learned potential left them, with forces under the limit, so the outer atoms' moves are unsure.", "The cut isn't flat, but goes round some atoms.", "The cut breaks 2.0 C–O (1.25 Å) and 2.0 Ho–O (2.36 Å) bonds per nm², besides 3.9 H···O (1.84 to 2.04 Å) hydrogen bonds, for the two new faces together.", "The band edges leave out the 4f levels of Ho, which may really lie in the gap and set the ionisation energy or the affinity.", "The slab is bare and stoichiometric. A learned potential (PET-OMat) chose its cut and starting positions, from which r²SCAN+rVV10 relaxed it, with its middle held. A reconstruction may have been missed.", "The remaining notes are on the crystal's structure and ground state.", "Ho is calculated as trivalent, with its 4f electrons held in the core, so their moment and levels are left out. Its PAW file is pslibrary's, regenerated with an added f projector that was set by agreement with VASP.", "The gap in r²SCAN+rVV10 is usually too narrow, but the 4f levels that are left out, above all Pr's and Tb's, can really lie inside a wide gap, and make the real one narrower still."], "caution": "Some of these results are doubtful; see the notes after them.", "values": {"surface_energy_J_per_m2": 0.45, "ionisation_energy_eV": 6.39, "electron_affinity_eV": 3.35, "ionisation_energy_hse06_eV": 6.77, "electron_affinity_hse06_eV": 3.01, "gap_at_face_eV": 2.93, "filled_surface_states_above_valence_top_eV": 0.11, "tensile_surface_stress_averaged_over_directions_N_per_m": -0.1, "outer_atoms_move_out_from_slab_middle_A": {"H": {"least": -0.45, "greatest": 0.46}}}, "structure": {"cell": {"a": 6.774, "b": 30.247, "c": 7.364}, "sites": [["Na", "4b", 0, 0.1421, 0.25], ["Ho", "4b", 0, 0.6957, 0.25], ["H", "8c", 0.1204, 0.1037, 0.5957], ["H", "8c", 0.1101, 0.3499, 0.3855], ["H", "8c", 0.1081, 0.0983, 0.912], ["H", "8c", 0.2232, 0.2919, 0.2287], ["H", "8c", 0.1841, 0.0302, 0.7612], ["H", "8c", 0.1841, 0.0521, 0.2433], ["C", "4b", 0, 0.4155, 0.25], ["C", "4b", 0, 0.4648, 0.25], ["C", "4b", 0, 0.5567, 0.25], ["C", "4b", 0, 0.6056, 0.25], ["C", "8c", 0.0918, 0.2869, 0.3124], ["C", "8c", 0.1093, 0.2434, 0.4128], ["C", "8c", 0.1787, 0.4663, 0.7458], ["C", "8c", 0.1783, 0.488, 0.2561], ["O", "8c", 0.0098, 0.1007, 0.5134], ["O", "8c", 0.0439, 0.242, 0.5714], ["O", "8c", 0.0769, 0.3209, 0.445], ["O", "8c", 0.1595, 0.3952, 0.2847], ["O", "8c", 0.1617, 0.3732, 0.7556], ["O", "8c", 0.1848, 0.2108, 0.331]], "relaxed_in": "r²SCAN+rVV10", "starting_structure": "a measured one from the Crystallography Open Database", "slab": {"atoms": 228, "thickness_A": 22.1, "surface_cell": {"a": 6.77, "b": 15.5, "gamma": 102.6}}}, "ground_state": {"method": "r²SCAN+rVV10", "program": "our DFT code", "energy_above_hull_meV_per_atom": 132, "magnetic_order_without_4f_moments": "none"}, "notes_on_the_results": {"notes": ["Relaxing forms new C–O bonds of 1.26 Å in place of severed ones.", "It moves H atoms by up to 1.0 Å, so the values are of a face that has rearranged, and may no longer end as it was cut.", "Another cut of this face gives 0.46 J/m²."]}, "run_times": {"this_property": ["The learned potential PET-OMat, first guess at the structure, which DFT may not use (76 atoms): 27 s on 4 vCPUs (AMD EPYC).", "The learned potential PET-OMat, screening and relaxations of candidate slabs, 6 runs: from 8 s (at most 128 atoms) to 13 min (at most 200 atoms, 5 faces) on 16 vCPUs, summing to 34 min.", "Our DFT code, r²SCAN+rVV10 relaxation in a fixed cell, 8 runs (cell with vacuum): from 1.7 min (152 atoms, 6 k-points, 15 steps) to 13 min (228 atoms, 9 k-points, 10 steps) on 16 vCPUs, summing to 41 min.", "Our DFT code, r²SCAN+rVV10 single point, 15 runs: from 14 s (76 atoms, 36 k-points) to 2.3 min (228 atoms, 9 k-points, cell with vacuum) on 16 vCPUs, summing to 15 min.", "Our DFT code, r²SCAN+rVV10 single point with band energies, 6 runs: from 6 s (76 atoms, 9 k-points, bands at 1 k-point) to 2.3 min (228 atoms, 9 k-points, bands at 15 k-points, cell with vacuum) on 16 vCPUs (AMD EPYC), summing to 8.9 min.", "Our DFT code, HSE06 single point with band energies (76 atoms, 9 k-points, bands at 1 k-point): 6.2 min on 16 vCPUs (AMD EPYC).", "Our DFT code, HSE06 single point (152 atoms, 2 k-points, cell with vacuum): 13 min on 32 vCPUs (AMD EPYC).", "Our DFT code, HSE06 single point, 3 runs (152 atoms, 2 k-points, cell with vacuum): 24 to 38 min each on 16 vCPUs (AMD EPYC), summing to 87 min.", "Together these used 58 vCPU-hours.", "These runs were for 4 cuts of its faces together."]}}